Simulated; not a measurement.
{"formula": "MgMn2S4", "space_group": "P2/m", "property": "band gap and magnetic moments under pressure", "method": {"name": "r²SCAN, from cells of slightly less and more volume with the shape and atoms relaxed, at 0 K", "program": "dft", "known_error": "In our tests of r²SCAN on nine mostly stiff crystals without moments, the gap's dE/d ln V was on average 1.0 eV from the measured one and its dE/dP 7 meV per GPa, though a soft crystal's error per GPa can be many times that, and those tests say nothing of a magnet's slopes."}, "notes": ["The remaining notes are on the crystal's structure and ground state.", "r²SCAN can choose the wrong magnetic order, or give one to a crystal that really has none."], "caution": "Some of these results are doubtful; see the notes after them.", "values": {"gap_slope_with_pressure_meV_per_GPa": -25.2, "gap_slope_with_log_volume_eV": 1.0, "least_direct_gap_slope_with_log_volume_eV": 0.78, "log_moment_slope_with_log_volume": 0.24, "hydrostatic_bulk_modulus_GPa": 39.5}, "structure": {"cell": {"a": 6.032, "b": 3.404, "c": 6.354, "beta": 91.73}, "sites": [["Mg", "1a", 0, 0, 0], ["Mn", "1d", 0.5, 0, 0], ["Mn", "1f", 0, 0.5, 0.5], ["S", "2m", 0.205, 0, 0.6658], ["S", "2n", 0.2886, 0.5, 0.1599]], "relaxed_in": "r²SCAN", "starting_structure": "a calculated one from the Materials Project"}, "ground_state": {"method": "r²SCAN", "program": "dft", "energy_above_hull_meV_per_atom": 77, "band_gap_eV": 0.8, "magnetic_order": "antiferromagnetic"}, "notes_on_the_results": {"notes": ["With 2% less and more volume (steps of 0.02 in ln V), and the shape and atoms relaxed, in the same magnetic order, the pressure changes by +0.85 and −0.73 GPa, which is a bulk modulus of 39.5 GPa. Each 1% of volume changes a by 0.40%, b by 0.07% and c by 0.54%, and the angles too.", "The r²SCAN gap changes by −19 meV when squeezed and by +21 meV when stretched, so dE/d ln V is 1.00 eV and dE/dP is −25.2 meV per GPa.", "The least direct gap changes by −13 meV when squeezed and by +18 meV when stretched, so its dE/d ln V is 0.78 eV and its dE/dP is −19.9 meV per GPa.", "The integral of the spin density's size, which is 1.21 μB per atom, changes by −0.50% when squeezed and by +0.46% when stretched, so d ln m/d ln V is 0.24.", "A slope of under 1 eV in the volume is within the method's error, so even its sign is unsure.", "The remaining notes are on the crystal's structure and ground state.", "The crystal's relaxation began in space group Pm with 7 atoms in the primitive cell, and ended within 0.03 Å of the higher symmetry of space group P2/m.", "Another structure of this formula, one from the Materials Project in space group Imma, lies 35 meV per atom below the crystal.", "In its magnetic order, a distortion shifts atoms by up to 0.01 Å, which is averaged out in the structure that is given.", "Without a U, the gap in r²SCAN of a compound with moments on an open d shell can be several times too narrow."]}, "run_times": {"this_property": ["r²SCAN relaxation in a fixed cell, 9 runs (14 atoms, 180 k-points, spin-polarised): from 35 s (1 step) to 83 s (5 steps) on 16 vCPUs (Intel Xeon), summing to 9.7 min.", "r²SCAN single point with band energies, 3 runs (14 atoms, 180 k-points, bands at 73 k-points, spin-polarised): 37 to 43 s each on 16 vCPUs (Intel Xeon), summing to 1.9 min.", "Together these used 3.1 vCPU-hours."]}}